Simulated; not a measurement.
{"material": "amorphous GaNdO₃ on Si", "family": "amorphous insulators on silicon, germanium and other cubic channels", "design": {"channel": "Si", "host": "Nd", "guest": "Ga", "share": 0.5, "nitrogen": 0}, "what": "band alignment of amorphous GaNdO₃ and Si(001), as the mean of 10 stacks", "method": "A stack is periodic, with two abrupt interfaces on Si(001), and has no native oxide, interlayer, hydrogen or fixed charge. The insulator has just enough extra anions to take the electrons of the faces' cut bonds. The insulator was melted and quenched between the faces by the learned potential PET-MAD, with every mass set to 25 u, under restraints that keep the channel whole, its back bonds free of anions, the anions apart and the film unpolarised. Then r²SCAN relaxed it for up to about eight steps at one k-point, with the channel's inner planes held, and lined up the two sides by the potentials at their atoms. The insulator's edges are medians over 6 cells of the glass alone, which PET-MAD quenched and r²SCAN relaxed. They are from PBE0 with 1/ε∞ of exact exchange, in one snapshot of PET-MAD's zero-point and 300 K vibrations. The channel's edges are HSE06's at r²SCAN's lattice, with the valence edge raised as spin–orbit coupling raises r²SCAN's. The code is our DFT code, but for the channel's lattice and spin–orbit shift and the glass's ε∞, which are VASP's. The optical permittivity is from r²SCAN in VASP.", "check_against_measurements": {"summary": "This method failed its check, against internal photoemission from one group on 12 channels and photoemission from seven groups on silicon. Between channels, a change in the insulator's conduction edge over the channel's valence edge was 0.68 eV off (root mean square), where 0.5 was allowed and predicting no change gives 0.70. A change of insulator was 0.69 eV off for electrons, against 0.64, and 0.87 for holes, against 0.92. Without silica, both were about twice as far off as predicting no change. Against internal photoemission, the conduction edges of insulators other than silica lay 0.5 eV too low on silicon, on average, and 0.5 eV too high on germanium. Barriers for holes were 0.7 eV too high on average, and Al₂O₃'s and HfO₂'s on silicon 0.9 to 2.3 eV too high. Nine of the alloy channels weren't compared, SiGe among them. The channel's gap, which the barrier for electrons subtracts, is unchecked, as are the density, the permittivity and the bonds.", "properties": {}}, "known_limit": "Where our DFT code holds a lanthanide's 4f shell in the core, it uses pslibrary's PAW files with an added f projector. That projector was set by agreement with VASP, so a repeat in VASP isn't wholly independent.", "caveats": ["The potential feels no long-range field, and it sets where the ions near the interface end up, and so the interface's dipole. Melting eight pairs again in r²SCAN moved their mean barriers by up to 0.7 eV, and the standard errors leave that out.", "A stack has a gap if r²SCAN gives it over 0.3 eV at its one k-point. The others are averaged in, and the mean is unsound if they are the majority.", "The learned potential treated Nd as La. DFT has Nd with its 4f shell in the core, so the edges leave out any 4f levels.", "By our own rule, a cell is partly crystallised if its cations' strongest Bragg peak is over half a perfect crystal's. Glassy ones have 0.15 to 0.4 of it, and some lie between.", "The hybrid's gaps of these glasses can miss those of real films by about 2 eV either way. Silica's is 9.9 eV against a measured 8.9 (Afanas'ev and Stesmans, 2000)."], "percent_of_stacks_with_a_gap": 80.0, "channel_gap_ev": 1.117, "values": {"electron_barrier_ev": 1.195, "hole_barrier_ev": 2.85, "insulator_gap_ev": 5.162, "density_g_cm3": 6.0, "optical_permittivity": 3.758}, "standard_errors_of_sampling": {"electron_barrier_ev": 0.126, "hole_barrier_ev": 0.125, "insulator_gap_ev": 0.058, "density_g_cm3": 0.068, "optical_permittivity": 0.038}, "standard_deviation_between_stacks_ev": 0.384, "with_the_glass_edges_from": {"r2scan": {"electron_barrier_ev": 0.565, "hole_barrier_ev": 1.781}, "hse06": {"electron_barrier_ev": 0.886, "hole_barrier_ev": 2.468}, "dielectric_dependent_pbe0_at_rest": {"electron_barrier_ev": 1.26, "hole_barrier_ev": 2.96}}, "partly_crystallised_but_counted_with_the_rest": {"stacks": "0 of 10", "cells_of_the_glass": "0 of 6"}, "definitions": "The barrier for holes is the channel's valence edge less the insulator's, and that for electrons is the insulator's conduction edge less the channel's. By our own rule, the glass's valence edge passes over one filled level for every 20 anions, which in oxides usually puts it 0.2 to 0.7 eV under the highest, and with nitrogen can put it further. Its conduction edge passes over up to as many empty levels that are spread over fewer than ten atoms.", "run_times": ["r²SCAN and HSE06 on the channel's crystal in our DFT code (8 atoms): 26 s on 16 vCPUs (Intel Xeon).", "melt, quench and vibrations of the glass with PET-MAD, 6 runs (105 atoms): 993 to 2,172 s each on 4 vCPUs (AMD EPYC, Intel Xeon).", "r²SCAN relaxation of the glass in our DFT code, 6 runs (105 atoms): 308 to 794 s each on 16 vCPUs (AMD EPYC, Intel Xeon).", "levels of the glass in our DFT code, once with HSE06 and twice with dielectric-dependent PBE0, 6 runs (105 atoms): 303 to 572 s each on 16 vCPUs (AMD EPYC, Intel Xeon).", "melt and quench of the insulator on the channel with PET-MAD, 10 runs (219 atoms): 493 to 1,803 s each on 16 vCPUs (AMD EPYC, Intel Xeon).", "r²SCAN relaxation of the stack in our DFT code, 10 runs (219 atoms): 179 to 443 s each on 16 vCPUs (Intel Xeon)."]}